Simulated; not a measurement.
{"formula": "LaZrO2N", "space_group": "Pnma", "property": "quasiparticle band gap", "method": {"name": "G₀W₀ from r²SCAN, without phonons or spin–orbit coupling, but for the values that name the coupling", "program": "dft", "known_error": "In our tests on 47 oxides of early transition metals, G₀W₀ from r²SCAN was nearly always too wide: by 0.3 eV on average against ten band gaps, and by 1.2 against 37 edges of absorption. With Ti, V or Cr that is probably partly because our basis is incomplete."}, "notes": ["For the gap with spin–orbit coupling, each band edge is moved as the coupling moves it in r²SCAN.", "Excitons absorb light below this gap: by some tens of meV in a covalent semiconductor, by up to several tenths of an eV in an oxide, and by 1 to 4 eV where molecular ions or separate groups, such as NO₂⁻ or VO₄³⁻, hold them.", "The DFT code gives the quasiparticle levels, and our own scripts extrapolate them in plane waves and k-points and interpolate them onto a denser mesh of k-points.", "Coordinates of k are in the reciprocal axes of the conventional cell."], "caution": "Some of these results are doubtful; see the notes after them.", "structure": {"cell": {"a": 5.777, "b": 8.49, "c": 5.742}, "sites": [["La", "4c", 0.0314, 0.25, 0.4888], ["Zr", "4a", 0, 0, 0], ["O", "8d", 0.1828, 0.5325, 0.3174], ["N", "4c", 0.4743, 0.25, 0.4267]], "relaxed_in": "r²SCAN", "starting_structure": "a calculated one from the Materials Project"}, "values": {"band_gap_eV": 3.07, "gap_type": "direct, or nearly so", "valence_top_at": "Γ", "conduction_bottom_at": "Γ", "least_direct_gap_eV": 3.07, "numerical_error_eV": 0.07, "quasiparticle_weight_at_valence_top": 0.76, "quasiparticle_weight_at_conduction_bottom": 0.81, "gap_between_the_same_states_in_r²SCAN_eV": 2.16, "gap_between_the_same_states_with_bare_exchange_eV": 10.1, "band_gap_with_spin_orbit_eV": 3.07, "least_direct_gap_with_spin_orbit_eV": 3.07}, "measured": ["Measured: band gap 2.8 eV."], "ground_state": {"method": "r²SCAN", "program": "dft", "energy_above_hull_meV_per_atom": 19, "band_gap_eV": 2.06, "magnetic_order": "none"}, "notes_on_the_results": {"notes": ["Other k-points, in another valley or along a flat band, lie so near an edge in energy that whether the gap is direct is too close to tell. Taken at face value, the valence band is about as high at the zone-boundary point k = (0.5, 0, 0.5) as at Γ.", "In r²SCAN, G₀W₀'s two edge states lie 0.10 eV farther apart than r²SCAN's own band edges.", "On 24 k-points, with the screening and the empty bands cut off at 100 eV, G₀W₀'s gap is an unconverged 2.80 eV. Extrapolating the mesh, from 8 and 24 points, changes that by +0.01 eV. Extrapolating the basis, by runs with harder PAW files and cutoffs of up to 260 eV on a coarser mesh, and by a remainder that is fitted to higher cutoffs in small cells, changes it by +0.26 eV. The numerical error is about ±0.07 eV, mostly from the basis.", "Spin–orbit coupling changes r²SCAN's gap by under 0.02 eV."]}, "run_times": {"this_property": ["G₀W₀@r²SCAN quasiparticle energies with their ground state, 4 runs (20 atoms): from 21 s (2 k-points, 720 bands, 100 eV screening cutoff) to 57 s (2 k-points, 1,435 bands, 165 eV screening cutoff) on 4 vCPUs (Intel Xeon), summing to 2.8 min.", "G₀W₀@r²SCAN quasiparticle energies with their ground state, 2 runs (20 atoms): 66 s (24 k-points, 720 bands, 100 eV screening cutoff) and 67 s (2 k-points, 2,761 bands, 260 eV screening cutoff) on 16 vCPUs (Intel Xeon).", "r²SCAN single point with band energies (20 atoms, 36 k-points, bands at 7 k-points): 13 s on 4 vCPUs (Intel Xeon).", "r²SCAN+SOC single point with band energies (20 atoms, 36 k-points, with a search for the band edges over many further k-points): 16 s on 16 vCPUs (Intel Xeon).", "Together these used 52 vCPU-minutes."]}}